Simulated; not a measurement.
{"material": "Pnma PdGe(101) on Pnma MoGe₂(100)", "family": "joints between two conductors", "design": {"substrate": "MoGe2", "film": "PdGe", "fit": 1}, "method": "One abrupt interface between two stoichiometric slabs in vacuum, at 0 K, with the film strained to the substrate. Indices are on the axes of each space group's standard setting. Each crystal was relaxed beforehand in r²SCAN+rVV10 in VASP. The learned potential PET-MAD ranked its faces and endings, and with D3 chose the arrangement, and but for magnetic metals and some other magnets set the film's thinning and inner displacements and each slab's far face, which DFT holds as they are. r²SCAN+rVV10 in our DFT code (PAW, 480 eV, dipole correction) relaxed up to 6 Å on each side of the interface, and the same atoms of each slab alone, for up to three pairs of endings. The values are those of the pair with the highest work of separation less the cost of its two cuts, which is the potential's less what the bare slabs gain in DFT.", "check_against_measurements": {"summary": "The works were compared with published values for 30 pairs. The 6 pairs of solid elements, whose values rest on estimated surface energies, were 0.27 J/m² off (root mean square), but the 24 of a metal on a carbide, nitride or boride, mostly measured as liquid drops and then raised by 28% (the median by which the solid metals' calculated surface energies exceed their liquids' measured surface tensions), were 1.3 J/m² too high on average, and their differences hardly beat predicting none (1.15 against 1.26 J/m²). The work functions of 41 faces, nearly all of elements, were 0.31 eV off, and 0.11 eV too low on average. Works between other compounds, and the distance, are unchecked. About a fifth of the library was added after this comparison: most of its magnets, ordered alloys and semimetals, every crystal of over 24 atoms, and those with Pr, Nd or a noble gas.", "properties": {"work of separation": {"bar": "missed, with an error in a change of 1.18 J/m², against a bar of 0.45 and 1.44 for predicting no change", "least_change_taken_as_resolved": "1.45 J/m²"}, "contact potential": {"bar": "missed, with an error in a change of 0.41 eV, against a bar of 0.30 and 0.82 for predicting no change", "least_change_taken_as_resolved": "0.45 eV"}}}, "warnings": ["Nothing tests how far the two crystals would react in time, or whether this interface could be grown. Other faces, endings or oxygen contents can give very different values."], "substrate": {"formula": "MoGe2", "space_group": "Pnma", "lattice_lengths_A": [6.334, 3.451, 8.56], "face": "(100)", "cells_in_the_ending": 1, "outer_planes_before_relaxing": "Ge, Ge at 0.5 Å, Mo₂ at 1.2 Å, Ge at 1.9 Å", "on_the_relaxed_bare_face": "each element's outermost atom lies at a depth of 0.0 Å for Ge and 1.1 Å for Mo", "bare_work_function_eV": 4.9}, "film": {"formula": "PdGe", "space_group": "Pnma", "lattice_lengths_A": [5.766, 3.518, 6.301], "face": "(101)", "cells_in_the_ending": 1, "outer_planes_before_relaxing": "Ge, Pd₂Ge at 0.8 Å, Pd₂Ge at 2.5 Å", "on_the_relaxed_bare_face": "each element's outermost atom lies at a depth of 0.0 Å for Ge and 0.8 Å for Pd", "note": "The lattice lengths are the unstrained crystal's, and the bare levels the strained film's.", "bare_work_function_eV": 4.87}, "fit": "1 cell of PdGe(101) on 1 of MoGe₂(100), with [010] along [010], in 29.5 Å² and 48 atoms; the film is strained by +0.2% and −1.9% in the plane and +1.1% along its normal", "values": {"work_of_separation_J_per_m2": 3.59, "shortest_distance_across_A": 2.49, "contact_potential_eV": -0.03}, "standard_errors": {}, "definitions": {"work_of_separation_J_per_m2": "The energy to part the interface into two relaxed slabs, with the film still strained.", "shortest_distance_across_A": "The shortest distance between an atom of the substrate and one of the film.", "contact_potential_eV": "The film's work function less the substrate's, on the bare faces that join."}, "search": ["the learned potential PET-MAD, with D3's dispersion, relaxed 32 placings of 2 pairs of endings, and has a work of separation of 3.35 J/m² for this one", "MoGe₂ ends, before relaxing and in one cell of its face, in Ge, Ge at 0.5 Å, Mo₂ at 1.2 Å, Ge at 1.9 Å", "PdGe ends, before relaxing and in one cell of its face, in Ge, Pd₂Ge at 0.8 Å, Pd₂Ge at 2.5 Å"], "other_endings": ["in the same DFT with PdGe ending in Pd₂Ge, Ge at 0.9 Å, Ge at 1.8 Å, Pd₂Ge at 2.6 Å, which ranks 0.68 J/m² behind: contact potential −0.18 eV and work of separation 2.98 J/m², with a bare work function of 4.71 eV for PdGe and Pd–Ge nearest across (its joined cell's furthest atom, of Ge, moved 1.39 Å; less sure, for a rearranged joined cell and the start of a reaction or of mixing)"], "bonding": "shortest distance across 2.49 Å (Pd–Ge, the film's atom first); contacts within 1.17 times their covalent radii and 0.7 Å of both atoms' shortest: Pd–Ge 10.2 per nm² at 2.49–2.53 Å, Ge–Mo 10.2 per nm² at 2.64–2.86 Å, Ge–Ge 6.8 per nm² at 2.69 Å, Pd–Mo 6.8 per nm² at 3.18–3.21 Å", "structure": {"cell_A": [[3.451, 0.0, 0.0], [0.0, 8.56, 0.0], [0.0, 0.0, 38.4]], "symbols": "Ge Ge Mo Mo Ge Ge Ge Ge Mo Mo Ge Ge Ge Ge Mo Mo Ge Ge Ge Ge Mo Mo Ge Ge Ge Ge Pd Pd Pd Pd Ge Ge Ge Ge Pd Pd Pd Pd Ge Ge Ge Ge Pd Pd Pd Pd Ge Ge", "substrate_atoms": 24, "positions_from_the_learned_potential_A": [[0.87, 7.59, 7.05], [0.86, 3.92, 7.33], [0.86, 1.46, 8.17], [2.59, 5.75, 8.09], [2.59, 8.21, 8.8], [2.59, 3.13, 9.22], [0.86, 5.39, 10.01], [0.86, 0.34, 10.5], [0.86, 2.8, 11.25], [2.59, 7.08, 11.23], [2.59, 4.62, 11.94], [2.59, 1.12, 12.39], [0.86, 7.44, 13.19], [0.86, 3.94, 13.65], [0.86, 1.47, 14.37], [2.59, 5.75, 14.37], [2.59, 8.21, 15.07], [2.59, 3.15, 15.53], [0.86, 5.43, 16.34], [0.86, 0.35, 16.76], [0.86, 2.82, 17.53], [2.59, 7.11, 17.52], [2.59, 4.6, 18.21], [2.59, 1.09, 18.61], [2.59, 6.37, 31.35], [2.59, 1.48, 30.87], [0.87, 8.17, 30.56], [2.59, 3.99, 30.44], [0.86, 2.11, 28.95], [2.59, 6.49, 28.87], [0.86, 4.61, 28.78], [0.86, 8.23, 28.11], [2.58, 1.8, 27.14], [2.59, 5.4, 26.5], [0.86, 3.58, 26.3], [2.59, 7.88, 26.28], [0.86, 6.09, 24.67], [2.59, 1.82, 24.64], [0.86, 8.56, 24.44], [0.86, 3.59, 23.82], [2.59, 5.73, 22.89], [2.59, 0.75, 22.23], [0.86, 7.5, 22.01], [2.59, 3.24, 22.01], [0.86, 1.41, 20.43], [2.59, 5.74, 20.43], [0.86, 3.86, 20.13], [0.86, 7.44, 19.5]], "relaxed_positions_A": [[0.87, 7.59, 7.05], [0.86, 3.92, 7.33], [0.86, 1.46, 8.17], [2.59, 5.75, 8.09], [2.59, 8.21, 8.8], [2.59, 3.13, 9.22], [0.86, 5.39, 10.01], [0.86, 0.34, 10.5], [0.86, 2.8, 11.25], [2.59, 7.08, 11.23], [2.59, 4.62, 11.94], [2.59, 1.12, 12.39], [0.86, 7.44, 13.19], [0.86, 3.94, 13.66], [0.86, 1.47, 14.39], [2.59, 5.74, 14.41], [2.59, 8.21, 15.09], [2.59, 3.16, 15.56], [0.86, 5.4, 16.38], [0.86, 0.34, 16.79], [0.86, 2.81, 17.56], [2.59, 7.11, 17.57], [2.59, 4.59, 18.26], [2.59, 1.09, 18.65], [2.59, 6.4, 31.43], [2.59, 1.51, 30.94], [0.87, 8.21, 30.63], [2.59, 4.02, 30.51], [0.86, 2.14, 29.02], [2.59, 6.52, 28.94], [0.86, 4.64, 28.85], [0.86, 8.27, 28.19], [2.58, 1.83, 27.21], [2.59, 5.43, 26.57], [0.86, 3.61, 26.38], [2.59, 7.91, 26.35], [0.86, 6.11, 24.73], [2.59, 1.85, 24.71], [0.86, 8.58, 24.49], [0.86, 3.62, 23.88], [2.59, 5.75, 22.92], [2.59, 0.77, 22.28], [0.86, 7.51, 22.05], [2.59, 3.25, 22.06], [0.86, 1.44, 20.46], [2.59, 5.77, 20.45], [0.86, 3.89, 20.2], [0.86, 7.47, 19.53]], "largest_force_eV_per_A": 0.014}, "run_times": ["structure search with the learned potential PET-MAD and D3 (48 atoms): 114 s on 16 vCPUs (AMD EPYC).", "r²SCAN+rVV10 relaxation of a slab in our DFT code, 5 runs (24 to 48 atoms): 43 to 156 s each on 16 vCPUs (Intel Xeon).", "r²SCAN+rVV10 single point of a slab in our DFT code, 5 runs (24 to 48 atoms): 37 to 187 s each on 16 vCPUs (Intel Xeon)."]}